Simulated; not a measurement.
{"formula": "Ca3AuSb", "space_group": "P2_1/m", "property": "orbital make-up of the electronic states", "method": {"name": "r²SCAN+rVV10, with Löwdin's projections of the states", "program": "our DFT code", "known_error": "In our tests on 61 crystals, our DFT code and VASP agreed within 0.05 eV on a centre and 1 point on a share nine times in ten, but another choice of orbitals often changes a share by 10 to 60% of itself, and typically moves a centre by 0.1 eV, or by 0.3 for an early metal's d and 0.7 for a metal's p."}, "notes": ["Our DFT code projects the states on free atoms' orbitals, made orthogonal by Löwdin's method, and our own script averages over energy, so counts and shares are approximate.", "A shell's centre is the mean energy of the middle 80% of its filled states, over all its element's atoms, and its marks are the means around their 10% and 90% points. Its count includes its share of the bonds, so a formally empty shell has one too.", "Energies are from the Fermi level, and states are counted down to −12 eV, or −17 for Sb 5s and Sb 5p. A shell may have gaps between its marks, so its centre is a mean and needn't be a level. Weight in a distant band can pull a mark far out, and the centre too.", "Densities of states are of both spins, and are converged to about 5%, except beside narrow peaks and in dips. Those at the Fermi level are averaged over about 0.1 eV, so beside a steep edge they take in its tail.", "The rest of the states lies in shells that aren't named, such as most elements' outer s, or in no orbital, as between the atoms. Most metals' empty p shells aren't projected on, so their neighbours' counts and shares take in part of that weight.", "The empty d shell of Ca is projected on for the shares, and not for the counts.", "The d shell of Ca is wide enough to take in part of the neighbours' states, so its weight at the Fermi level can be too high.", "These states are calculated without spin–orbit coupling, which would split Au 5d and Sb 5p."], "caution": "The crystal's structure or ground state is in some doubt; see the notes after the results.", "values": {"filled_shells": {"Au 5d": {"electrons_per_atom": 9.8, "centre_eV": -4.93, "lower_mark_eV": -5.9, "upper_mark_eV": -3.9}, "Sb 5s": {"electrons_per_atom": 1.8, "centre_eV": -9.52, "lower_mark_eV": -9.7, "upper_mark_eV": -7.9}, "Sb 5p": {"electrons_per_atom": 4.9, "centre_eV": -2.65, "lower_mark_eV": -3.6, "upper_mark_eV": -1.7}}, "states_at_the_fermi_level_per_eV_per_atom": 0.34, "mean_states_per_eV_per_atom_in_ranges_from_the_fermi_level": {"−1.5 to 0 eV": 0.27, "−0.3 to 0 eV": 0.43, "0 to 0.3 eV": 0.39, "0 to 1.5 eV": 0.76}, "shares_at_the_fermi_level_percent": {"Ca 3d": 55, "Sb 5p": 6, "Au 5d": 2, "Sb 5s": 1, "the rest": 36}, "states_at_the_fermi_level_per_eV_per_atom_of_its_element": {"Ca 3d": 0.32, "Au 5d": 0.03, "Sb 5s": 0.014, "Sb 5p": 0.1}}, "structure": {"cell": {"a": 8.037, "b": 4.596, "c": 8.55, "beta": 112.86}, "sites": [["Ca", "2e", 0.0535, 0.25, 0.2263], ["Ca", "2e", 0.3293, 0.25, 0.9378], ["Ca", "2e", 0.655, 0.25, 0.4077], ["Au", "2e", 0.072, 0.25, 0.5951], ["Sb", "2e", 0.668, 0.25, 0.8063]], "relaxed_in": "r²SCAN+rVV10", "starting_structure": "a calculated one from the Alexandria database"}, "ground_state": {"method": "r²SCAN+rVV10", "program": "our DFT code", "energy_above_hull_meV_per_atom": 96, "magnetic_order": "ferromagnetic", "kind_of_order_is_decided_in_this_method": false}, "notes_on_the_results": {"notes": ["Within 1.5 eV of the Fermi level the density of states, per eV and atom and averaged over about 0.1 eV, is highest (0.99) at the upper end of that range. Unaveraged, it is under 0.002, as in a gap or a very light band, from about −1.53 to −1.13 eV.", "The remaining notes are on the crystal's structure and ground state.", "The magnetic order is undecided, since a rougher run with opposed spins, which are slight within the atomic spheres, ended near or below parallel spins and wasn't followed up. DFT often gives a metal weak moments that the real one lacks, so this one's may not be real."]}, "run_times": {"this_property": ["Our DFT code, r²SCAN+rVV10 single point with density of states, 4 runs (10 atoms, 1,134-point k-mesh for the density of states, spin-polarised): from 78 s (200 k-points) to 3.9 min (672 k-points) on 16 vCPUs, summing to 9.2 min.", "Of these, the runs added for the analysis of the shells (methods run: r²SCAN+rVV10) used 61 vCPU-minutes.", "Of these, the runs added for the analysis of the Fermi level (methods run: r²SCAN+rVV10) used 87 vCPU-minutes.", "A calculation may also rest on runs that weren't added for it."]}}